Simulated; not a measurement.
{"formula": "BaAg2O2", "space_group": "I4_1/amd", "property": "elastic stiffness", "method": {"name": "r²SCAN, from the stresses under strains of about 1% with the atoms relaxed, at 0 K", "program": "dft", "known_error": "In our tests of r²SCAN on semiconductors and insulators without moments, the bulk modulus was typically 6% from the measured one (167 crystals), and the shear modulus 4%, mostly too high (57)."}, "notes": ["The constants are the independent ones, in Voigt's notation, with x along a and y in the plane of a and b.", "The first three moduli are a polycrystal's, as Hill's means of Reuss's and Voigt's bounds, and they give the sound speeds and the Debye temperature. The hydrostatic bulk modulus is a single crystal's, in the limit of zero pressure. The minimum conductivity is Cahill's estimate of what vibrations alone would carry in the same solid fully disordered, at high temperature, and isn't the crystal's.", "An elastically stable crystal can still have unstable vibrations.", "The remaining notes are on the crystal's structure and ground state.", "r²SCAN puts Cu's and Ag's filled d levels too high, so such a compound's gap is typically 0.8 to 1.5 eV too narrow, and can close."], "values": {"bulk_modulus_GPa": 66.5, "shear_modulus_GPa": 21.2, "young_modulus_GPa": 57.4, "poisson_ratio": 0.36, "elastically_stable": true, "elastic_constants_GPa": {"C11": 84.9, "C12": 33.8, "C13": 63.8, "C33": 173, "C44": 18.1, "C66": 15.4}, "density_g_per_cm3": 6.9, "hydrostatic_bulk_modulus_GPa": 59.2, "bulk_modulus_bounds_GPa": [59.2, 73.9], "shear_modulus_bounds_GPa": [20.0, 22.4], "universal_anisotropy_index": 0.86, "bulk_over_shear_modulus": 3.14, "young_moduli_along_x_y_z_GPa": [59.6, 59.6, 104], "linear_compressibilities_along_x_y_z_per_TPa": [8.81, 8.81, -0.72], "longitudinal_sound_speed_km_per_s": 3.71, "transverse_sound_speed_km_per_s": 1.75, "mean_sound_speed_km_per_s": 1.97, "debye_temperature_K": 222, "minimum_lattice_thermal_conductivity_W_per_m_K": 0.57}, "structure": {"origin_choice": 2, "cell": {"a": 5.856, "c": 10.813}, "sites": [["Ag", "8c", 0, 0, 0], ["Ba", "4b", 0, 0.25, 0.375], ["O", "8e", 0, 0.25, 0.1363]], "relaxed_in": "r²SCAN", "starting_structure": "a calculated one from the Materials Project"}, "ground_state": {"method": "r²SCAN", "program": "dft", "energy_above_hull_meV_per_atom": 17, "magnetic_order": "none"}, "run_times": {"this_property": ["r²SCAN relaxation in a fixed cell for the elastic constants, 5 runs (10 atoms, 5×5×5 k-mesh): from 10 s (1 step) to 33 s (5 steps) on 4 vCPUs, summing to 1.8 min."]}}